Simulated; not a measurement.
{"formula": "Sc2TiVO6", "space_group": "R3", "property": "relaxed structure and formation energy", "method": {"name": "r²SCAN+U (U = 1.4 eV on Ti and 1 eV on V)", "program": "dft", "known_error": "On oxides and halides with a U in our tests, it missed measured formation enthalpies by 0.03 eV per atom and volumes by 1% on average. Its competing phases and elements may have used any of our builds. Put on one zero, their energies agreed within 0.13 meV per atom in nine of ten, but about one magnetic run in fifty ended in another state."}, "notes": ["A learned potential took the relaxation's first steps, and DFT finished it. No distortion of lower symmetry was looked for, except any that an order of spins or orbitals brings, so the crystal may be unstable against one.", "The hull is built from a list of measured and predicted phases of these elements, in the same method. Most of those were relaxed by a learned potential and then loosely by DFT, which in a few left the potential's cell as it was.", "The energies of the metals with a U, and of O₂, F₂ and Cl₂, each have a shift that is fitted to measured formation enthalpies.", "A label such as Sc1 counts that element's sites, in the structure's order.", "The formation energy is relative to hcp Sc (ferromagnetic in r²SCAN, unlike the real metal; the moments lower that metal by about 40 meV per Sc atom), Ti's fitted energy, V's fitted energy and O₂'s fitted energy.", "Our list of phases has no other structure of this formula, so none was compared.", "Its gap is called direct or indirect in the zone of the magnetic cell, which is twice as large as the crystal's primitive cell and folds its bands.", "In our tests on oxides, the gap in r²SCAN with a U missed measured ones by 0.5 eV on average, and was about as often too wide as too narrow.", "r²SCAN+U can choose the wrong magnetic order, or give one to a crystal that really has none."], "structure": {"cell": {"a": 5.223, "c": 14.041}, "sites": [["Sc", "3a", 0, 0, 0], ["Sc", "3a", 0, 0, 0.4963], ["Ti", "3a", 0, 0, 0.2061], ["V", "3a", 0, 0, 0.7032], ["O", "9b", 0.0361, 0.3413, 0.2702], ["O", "9b", 0.0448, 0.6725, 0.7746]], "relaxed_in": "r²SCAN+U (U = 1.4 eV on Ti and 1 eV on V)", "before_relaxation": {"source": "a calculated one from the Alexandria database", "space_group": "R3", "cell": {"a": 5.273, "c": 14.215}, "sites": [["Sc", "3a", 0, 0, 0], ["Sc", "3a", 0, 0, 0.4953], ["Ti", "3a", 0, 0, 0.2056], ["V", "3a", 0, 0, 0.7023], ["O", "9b", 0.0336, 0.3392, 0.2686], ["O", "9b", 0.0434, 0.6685, 0.7733]]}}, "values": {"formation_energy_eV_per_atom": -3.394, "energy_above_hull_meV_per_atom": 31, "band_gap_eV": 1.19, "gap_is_direct": false, "least_direct_gap_eV": 1.24, "density_g_per_cm3": 4.28, "volume_Å3_per_atom": 11.06, "magnetic_order": "antiferromagnetic", "kind_of_order_is_decided_in_this_method": true, "net_moment_μB_per_formula_unit": 0.0, "dimensions_of_bonding": 3, "is_polar": true, "nearest_neighbours_Å": {"Ti–O": 1.92, "Sc–O": 2.03, "V–O": 2.09}, "neighbours": {"Sc1": "6 O (3 at 2.11 and 3 at 2.15 Å) [ScO₆ octahedron, angles 76 to 104°]", "Sc2": "6 O (3 at 2.03 and 3 at 2.22 Å) [ScO₆ octahedron, angles 79 to 106°]", "Ti": "6 O (3 at 1.92 and 3 at 2.05 Å) [TiO₆ octahedron, angles 80 to 100°]", "V": "6 O (3 at 2.09 and 3 at 2.15 Å) [VO₆ octahedron, angles 82 to 99°]", "O1": "1 Ti at 1.92 Å, 2 Sc at 2.11 and 2.22 Å and 1 V at 2.15 Å", "O2": "2 Sc at 2.03 and 2.15 Å, 1 Ti at 2.05 Å and 1 V at 2.09 Å"}, "shortest_distances_of_other_pairs_Å": {"Sc–Ti": 2.89, "Sc–V": 2.9, "Sc–Sc": 3.79, "Ti–V": 3.79}, "lowest_mixture_of_other_formulas": [{"formula": "Sc2O3", "space_group": "Ia-3", "share_of_atoms": 0.5, "formation_energy_eV_per_atom": -3.946, "structure_is_from": "the Materials Project"}, {"formula": "TiVO3", "space_group": "R-3", "share_of_atoms": 0.5, "formation_energy_eV_per_atom": -2.905, "structure_is_from": "the Materials Project"}], "energy_above_that_mixture_meV_per_atom": 31}, "notes_on_the_results": {"notes": ["Through its 6 O, Sc1 shares a face with 1 Ti, edges with 3 V, and corners with 6 Sc (Sc–O–Sc 126 to 130°) and 3 Ti. Through its 6 O, Sc2 shares a face with 1 V, edges with 3 Ti, and corners with 6 Sc (Sc–O–Sc 126 to 130°) and 3 V. Through its 6 O, Ti shares a face with 1 Sc, edges with 3 Sc, and corners with 3 Sc and 6 V. Through its 6 O, V shares a face with 1 Sc, edges with 3 Sc, and corners with 3 Sc and 6 Ti.", "Occupations of the d shells' natural orbitals, out of 1 for each spin, with U = 1.4 eV on Ti and 1 eV on V: Ti, majority 0.30, 0.29, 0.19, 0.18, 0.16 and minority 0.29, 0.28, 0.18, 0.17, 0.15; V, majority 0.94, 0.93, 0.90, 0.17 × 2 and minority 0.14 × 2, 0.05 × 3."]}, "run_times": {"relaxation_and_ground_state": ["The learned potential PET-OMat, first guess at the structure, which DFT may not use (10 atoms): 10 s on 4 vCPUs (AMD EPYC).", "r²SCAN+U single point, 6 runs (spin-polarised): from 14 s (10 atoms, 98 k-points) to 38 s (20 atoms, 32 k-points, light settings) on 4 vCPUs, summing to 2.5 min.", "r²SCAN+U single point, 2 runs (spin-polarised): 11 s (10 atoms, 432 k-points) and 32 s (20 atoms, 216 k-points) on 16 vCPUs (AMD EPYC).", "r²SCAN+U relaxation (10 atoms, 98 k-points, spin-polarised, 7 steps): 13 s on 16 vCPUs (AMD EPYC).", "r²SCAN+U single point (10 atoms, 4×4×4 k-mesh, light settings): 8 s on 4 vCPUs (AMD EPYC).", "r²SCAN+U single point with band energies, 2 runs (20 atoms, 216 k-points, spin-polarised): 60 s (bands at 59 k-points) and 95 s (bands at 155 k-points) on 16 vCPUs (AMD EPYC).", "Together these used 67 vCPU-minutes."]}}